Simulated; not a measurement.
{"formula": "Cs3Fe2Cl8", "space_group": "C2/m", "property": "band gap", "method": {"name": "HSE06, without phonons or spin–orbit coupling", "program": "dft", "known_error": "In our tests HSE06 and r²SCAN disagreed on which magnets are half-metals, as on Co₂MnSi and Co₂FeSi, and we have no test of one spin's gap against measurement."}, "notes": ["HSE06 exaggerates a metal's splitting of the spins, and can make a half-metal of one that really has no such gap, or no moments.", "The calculation keeps the crystal's symmetry, so it could miss a gap that needs orbitals or charges to order, or atoms to pair.", "The remaining notes are on the crystal's structure and ground state.", "r²SCAN+U+rVV10 can choose the wrong magnetic order, or give one to a crystal that really has none.", "With a U, an order of the d orbitals can distort a crystal far more than it really does."], "caution": "The crystal's structure or ground state is in some doubt; see the notes after the results.", "structure": {"cell": {"a": 12.488, "b": 7.157, "c": 10.155, "beta": 113.35}, "sites": [["Cs", "2a", 0, 0, 0], ["Cs", "4i", 0.2068, 0, 0.6205], ["Fe", "4i", 0.4089, 0, 0.2246], ["Cl", "4i", 0.2656, 0, 0.3068], ["Cl", "4i", 0.3288, 0, 0.9835], ["Cl", "8j", 0.0225, 0.2476, 0.3128]], "relaxed_in": "r²SCAN+U+rVV10 (U = 2.5 eV on Fe)", "starting_structure": "a calculated one from the Alexandria database"}, "values": {"band_gap_eV": 0.0, "gap_of_one_spin_eV": 6.26, "sizes_of_the_largest_moments_within_atomic_spheres_μB": {"Fe": 3.75}}, "ground_state": {"method": "r²SCAN+U+rVV10", "program": "dft", "energy_above_hull_meV_per_atom": 48, "band_gap_eV": 0.0, "magnetic_order": "ferromagnetic", "kind_of_order_is_decided_in_this_method": false}, "notes_on_the_results": {"notes": ["The bands touch, cross or nearly do, so any gap is under 0.05 eV.", "The band edges aren't followed once the gap has closed, so how far the bands overlap or have crossed is unknown.", "It is a half-metal in HSE06: the majority spin has a gap of 6.26 eV, with the Fermi level about 2.3 eV above the gap's lower edge.", "In r²SCAN+U+rVV10 it is a half-metal too.", "The remaining notes are on the crystal's structure and ground state.", "The crystal's relaxation began in space group R-3m with 13 atoms in the primitive cell, and didn't keep that symmetry.", "The magnetic order is undecided, since the lowest states are too close to rank with confidence.", "The crystal comes out as a metal with its U, which suits insulators: a U favours moments, and an order of charges or orbitals that would open a gap can be missed."]}, "run_times": {"this_property": ["HSE06 single point with band energies, 2 runs (13 atoms, 48 k-points, bands at 4 k-points, spin-polarised): 65 to 74 s each on 32 vCPUs (Intel Xeon).", "PBEsol+U single point, 2 runs (13 atoms, 9 k-points, spin-polarised): 9 to 11 s each on 4 vCPUs (Intel Xeon).", "PBEsol+U search for the lowest filling of the orbitals (13 atoms, 9 k-points, spin-polarised, light settings): 3.5 min on 4 vCPUs (Intel Xeon).", "Together these used 89 vCPU-minutes."]}}